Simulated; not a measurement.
{"material": "amorphous Al₉₁Si₉ oxide", "family": "amorphous high-κ oxides", "design": {"base": "Al", "second": "Si", "second_percent": 9, "third": null, "third_percent": 0, "fourth": null, "fourth_percent": 0, "nitrogen": 0}, "nominal_atomic_percent": {"Al": 35.76, "O": 60.71, "Si": 3.54}, "method": "One cell of this glass, which learned potentials quenched from the melt and DFT then relaxed. One cell's values scatter about the glass's. Springs kept the hot anions from pairing. So fast a quench leaves more disorder than a real glass has, and the composition may really crystallise or unmix. VASP then calculated the cells in r²SCAN+rVV10 at one k-point, without spin. A cell counts as relaxed if no force is over 0.15 eV/Å. A learned potential proposes how the ions follow a strain or a field, and directions in which it slides are pinned. That can leave one cell's modulus a fifth too high. The moduli are Voigt's averages, an upper bound. Neighbours are counted within 1.32 times the cation's usual distance to its three nearest anions, and their means are over the cations. The mean bond length averages each kind of bond's median. The formation energy is from the elements' crystals and molecules, whose runs had their own cutoff and k-meshes, with no correction. The electrons' responses are plain r²SCAN's. The spectrum is of independent electrons on a finer mesh, with the empty bands raised by HSE06's shift. Tauc's line is fitted where α is 30,000 to 200,000 per cm, and no gap is given where it ends well below the cells' lowest transitions. The index is at 633 nm, from ε∞ in a finite field, with that spectrum's dispersion.", "check_against_measurements": {"summary": "Against measurements on dense films and bulk glasses of oxides and oxynitrides, this method's mean error, and its root-mean-square error in a change, were: density 1% low and 5% (45 cases); Young's modulus 18% low and 21% (29 cases); index 1% high and 3% (34 cases); dielectric constant κ 3% low and 37% (76 cases); Tauc gap 13% low and 23% (31 cases, and 1 with no value). Over amorphous materials of all sorts, they were 1% high and 2% for 50 bond lengths, and 1% high and 13% for 53 coordination numbers. No formation energy or thermal conductivity was compared.", "properties": {"density": {"bar": "met", "least_change_taken_as_resolved": "12%"}, "Young's modulus": {"bar": "missed, with an error in a change of 21% (23% among films), against a bar of 11% and 64% for predicting no change", "least_change_taken_as_resolved": "26%"}, "refractive index": {"bar": "missed, with an error in a change of 4.1% among films, against a bar of 3.5% and 19% for predicting no change", "least_change_taken_as_resolved": "7%"}, "dielectric constant κ": {"bar": "missed, with an error in a change of 37% (45% among films), against a bar of 15% and 90% for predicting no change", "least_change_taken_as_resolved": "57%"}, "Tauc gap": {"bar": "missed, with an error in a change of 23%, against a bar of 9% and 39% for predicting no change", "least_change_taken_as_resolved": "26%"}, "mean bond length": {"bar": "missed, with an error in a change of 2.7% among films, against a bar of 2% and 22% for predicting no change", "least_change_taken_as_resolved": "4%"}, "mean coordination number": {"bar": "missed, with an error in a change of 13% (15% among films), against a bar of 10% and 69% for predicting no change", "least_change_taken_as_resolved": "17%"}}}, "atoms_in_the_cell": {"Al": 36, "O": 60, "Si": 3}, "density_g_per_cm3": 3.252, "youngs_modulus_gpa": 183.639, "mean_coordination": 4.641, "mean_bond_length_angstrom": 1.808, "formation_energy_ev_per_atom": -3.221, "static_dielectric_constant": 8.696, "refractive_index": 1.684, "tauc_gap_ev": 5.694, "bulk_modulus_gpa": 130.998, "shear_modulus_gpa": 72.506, "electronic_dielectric_constant": 2.796, "hse06_gap_between_levels_at_gamma_ev": 5.356, "failures": [], "structure_from_the_learned_potential": {"cubic_cell_side_angstrom": 10.105, "positions_angstrom": {"Al": [[3.037, 8.644, 0.295], [9.542, 0.476, 7.504], [7.948, 6.009, 4.561], [7.573, 2.246, 9.336], [8.633, 8.545, 4.823], [4.622, 2.933, 9.751], [0.216, 3.785, 8.941], [7.9, 9.373, 9.982], [3.334, 4.726, 7.316], [3.592, 0.734, 2.825], [7.451, 0.758, 5.499], [2.046, 2.629, 4.208], [1.656, 2.183, 6.862], [1.824, 1.299, 9.981], [7.963, 7.154, 1.598], [6.71, 7.839, 7.147], [4.194, 7.453, 7.734], [6.091, 4.829, 8.228], [2.563, 9.758, 7.732], [3.823, 3.964, 2.011], [4.899, 6.705, 2.172], [9.101, 2.099, 1.408], [4.457, 1.338, 5.718], [7.085, 4.479, 1.292], [2.941, 5.676, 4.483], [6.289, 9.404, 2.776], [2.624, 5.976, 10.086], [4.205, 8.44, 4.724], [5.653, 4.294, 5.261], [9.182, 2.998, 3.923], [6.082, 2.415, 2.921], [8.318, 3.367, 6.579], [0.232, 8.25, 9.362], [1.127, 7.667, 3.38], [5.402, 0.258, 8.15], [0.642, 4.521, 5.845]], "O": [[2.6, 8.289, 6.714], [6.417, 6.123, 1.496], [6.516, 5.206, 4.111], [0.631, 1.188, 1.164], [1.546, 6.091, 5.939], [8.376, 1.919, 7.706], [3.16, 6.15, 8.331], [0.23, 7.685, 7.681], [9.398, 9.764, 9.006], [7.983, 2.38, 5.119], [9.134, 4.692, 4.866], [2.994, 2.316, 5.666], [3.848, 7.098, 0.836], [4.124, 8.873, 8.805], [8.719, 9.831, 6.14], [4.146, 5.165, 5.778], [8.416, 7.302, 3.411], [1.873, 9.75, 9.362], [6.006, 0.768, 6.448], [7.911, 1.012, 0.521], [1.629, 7.478, 0.016], [5.406, 2.664, 4.587], [7.024, 8.739, 1.368], [5.855, 6.553, 8.067], [8.871, 7.784, 0.177], [1.828, 4.367, 4.34], [3.813, 0.818, 7.401], [0.46, 2.668, 5.376], [9.542, 4.34, 7.412], [1.14, 0.465, 6.923], [8.694, 5.419, 1.463], [3.092, 9.626, 1.717], [9.068, 3.122, 10.037], [3.299, 2.567, 2.886], [2.793, 7.462, 4.118], [3.501, 4.46, 0.387], [7.351, 9.7, 4.148], [3.398, 1.853, 0.168], [4.591, 3.866, 8.174], [5.461, 0.83, 2.524], [5.254, 8.039, 3.316], [7.818, 7.272, 5.888], [5.098, 8.089, 6.267], [5.474, 3.434, 1.574], [6.804, 9.151, 8.415], [9.348, 1.286, 3.112], [1.771, 0.917, 3.614], [0.105, 3.558, 2.416], [0.332, 8.079, 5.007], [1.819, 3.954, 7.217], [6.812, 4.036, 9.614], [4.042, 0.062, 4.522], [3.985, 5.39, 3.019], [1.067, 2.232, 8.677], [5.853, 1.685, 9.131], [7.723, 3.07, 2.462], [6.768, 4.243, 6.704], [0.926, 6.17, 2.492], [0.388, 8.997, 2.555], [0.916, 4.905, 0.138]], "Si": [[1.13, 7.577, 6.393], [0.584, 0.462, 2.645], [0.163, 5.022, 1.649]]}}, "structure_relaxed_by_dft": {"cubic_cell_side_angstrom": 10.096, "positions_angstrom": {"Al": [[3.031, 8.636, 0.294], [9.534, 0.476, 7.501], [7.942, 6.002, 4.556], [7.57, 2.246, 9.33], [8.628, 8.537, 4.814], [4.613, 2.931, 9.742], [0.221, 3.785, 8.927], [7.891, 9.362, 9.972], [3.326, 4.721, 7.314], [3.59, 0.736, 2.818], [7.445, 0.758, 5.493], [2.044, 2.624, 4.206], [1.658, 2.176, 6.857], [1.815, 1.29, 9.973], [7.958, 7.147, 1.597], [6.71, 7.835, 7.138], [4.197, 7.448, 7.733], [6.09, 4.827, 8.227], [2.564, 9.75, 7.725], [3.817, 3.957, 2.008], [4.897, 6.701, 2.168], [9.095, 2.101, 1.405], [4.457, 1.341, 5.714], [7.083, 4.478, 1.293], [2.937, 5.67, 4.476], [6.282, 9.398, 2.771], [2.624, 5.975, 10.076], [4.199, 8.435, 4.723], [5.646, 4.288, 5.257], [9.173, 2.999, 3.916], [6.079, 2.418, 2.923], [8.304, 3.363, 6.573], [0.23, 8.243, 9.355], [1.131, 7.659, 3.372], [5.397, 0.262, 8.147], [0.639, 4.516, 5.841]], "O": [[2.601, 8.284, 6.705], [6.415, 6.12, 1.495], [6.514, 5.192, 4.106], [0.63, 1.189, 1.166], [1.545, 6.08, 5.937], [8.369, 1.915, 7.698], [3.158, 6.148, 8.32], [0.228, 7.675, 7.675], [9.391, 9.754, 9.001], [7.979, 2.378, 5.113], [9.128, 4.69, 4.857], [2.994, 2.317, 5.663], [3.852, 7.098, 0.83], [4.117, 8.876, 8.796], [8.712, 9.821, 6.136], [4.14, 5.155, 5.775], [8.405, 7.294, 3.405], [1.864, 9.735, 9.35], [6.001, 0.763, 6.444], [7.911, 1.011, 0.519], [1.625, 7.469, 0.014], [5.403, 2.657, 4.589], [7.015, 8.731, 1.363], [5.855, 6.549, 8.06], [8.865, 7.769, 0.177], [1.826, 4.358, 4.338], [3.809, 0.825, 7.397], [0.46, 2.664, 5.376], [9.526, 4.337, 7.4], [1.139, 0.459, 6.913], [8.691, 5.414, 1.462], [3.078, 9.621, 1.714], [9.066, 3.123, 10.025], [3.298, 2.562, 2.887], [2.788, 7.456, 4.119], [3.497, 4.463, 0.388], [7.343, 9.691, 4.144], [3.384, 1.858, 0.171], [4.588, 3.864, 8.171], [5.457, 0.834, 2.515], [5.242, 8.037, 3.31], [7.813, 7.262, 5.879], [5.098, 8.082, 6.258], [5.469, 3.43, 1.571], [6.795, 9.144, 8.41], [9.336, 1.291, 3.111], [1.767, 0.916, 3.618], [0.11, 3.549, 2.413], [0.331, 8.071, 4.998], [1.81, 3.948, 7.227], [6.814, 4.032, 9.609], [4.04, 0.065, 4.517], [3.982, 5.387, 3.015], [1.054, 2.216, 8.668], [5.848, 1.685, 9.13], [7.718, 3.075, 2.458], [6.756, 4.235, 6.698], [0.94, 6.161, 2.487], [0.38, 8.985, 2.551], [0.921, 4.897, 0.135]], "Si": [[1.128, 7.571, 6.385], [0.58, 0.46, 2.647], [0.17, 5.015, 1.645]]}}, "run_times": ["melt and quench on the learned potential PET-MAD-S 1.6 (with VASP's single points, to correct its pressure), 6 runs (99 to 102 atoms): 5,283 to 7,179 s each on 4 vCPUs (AMD EPYC).", "r²SCAN+rVV10 relaxation in VASP, 6 runs (99 to 102 atoms): 193 to 382 s each on 16 vCPUs (AMD EPYC, Intel Xeon).", "r²SCAN response to a field in VASP, 4 runs (99 to 102 atoms): 445 to 896 s each on 16 vCPUs (AMD EPYC).", "r²SCAN+rVV10 force constants in VASP, 4 runs (99 to 102 atoms): 248 to 572 s each on 16 vCPUs (AMD EPYC).", "r²SCAN+rVV10 elastic constants in VASP, 6 runs (99 to 102 atoms): 466 to 923 s each on 16 vCPUs (AMD EPYC, Intel Xeon).", "HSE06 levels in VASP, 4 runs (99 to 102 atoms): 70 to 307 s each on 16 vCPUs (AMD EPYC, Intel Xeon).", "r²SCAN optical spectrum in VASP, 4 runs (99 to 102 atoms): 223 to 853 s each on 16 vCPUs (AMD EPYC, Intel Xeon)."]}